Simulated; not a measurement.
{"title": "Cl* + H* → HCl(g), at the two atoms of one dimer (Ge–Cl and Ge–H) on otherwise H-covered Ge(001)-2×1, strained by −3.0% in its plane", "sort": "recombinative desorption", "process": "epitaxy on Ge from the vapour, or its doping, pretreatment or contamination", "equation": "Cl* + H* → HCl(g)", "surface": "H-covered Ge(001)-2×1, strained by −3.0% in its plane: rows of dimers, eight to a cell. Each dangling bond bears H, except at the reacting site. The site is the two atoms of one dimer (Ge and Ge), of which the first bears Cl and the second H. In the equation, * marks a group on the surface.", "series": [{"series": "recombinative desorption, as the strain changes (reaction: Cl* + H* → HCl(g); crystal: Ge; face: (001)-2×1; cover of the other sites: H; at the two atoms of one dimer (Ge–Cl and Ge–H))", "what_changes": "the strain", "here": "strained by −3.0% in its plane"}, {"series": "recombinative desorption, as the crystal changes (reaction: Cl* + H* → HCl(g); face: (001)-2×1; cover of the other sites: H; site: the two atoms of one dimer; strain: strained by −3.0% in its plane)", "what_changes": "the crystal", "here": "Ge, at the two atoms of one dimer (Ge–Cl and Ge–H)"}, {"series": "recombinative desorption, as the reaction changes (crystal: Ge; face: (001)-2×1; cover of the other sites: H; site: the two atoms of one dimer; strain: strained by −3.0% in its plane)", "what_changes": "the reaction", "here": "Cl* + H* → HCl(g), at the two atoms of one dimer (Ge–Cl and Ge–H)"}, {"series": "recombinative desorption, as the cover of the other sites changes (reaction: Cl* + H* → HCl(g); crystal: Ge; face: (001)-2×1; strain: strained by −3.0% in its plane; at the two atoms of one dimer (Ge–Cl and Ge–H))", "what_changes": "the cover of the other sites", "here": "H"}, {"series": "recombinative desorption, as the site changes (reaction: Cl* + H* → HCl(g); crystal: Ge; face: (001)-2×1; cover of the other sites: H; strain: strained by −3.0% in its plane)", "what_changes": "the site", "here": "at the two atoms of one dimer (Ge–Cl and Ge–H)"}], "method": {"slab": "The slab has 7 atomic layers, and was built, before its strain, at the bulk's r²SCAN+rVV10 lattice constants. Its lowest two layers are held, as is the underside's ending of H. The top's reconstruction and cover were chosen, and weren't tested against others. For this record DFT relaxed all but the 64 held atoms of the slab's 160 (Ge₁₁₂H₄₇Cl), in a periodic cell of 15.52 by 15.52 Å at 90° (2.41 nm²) that is 25 Å high.", "dft": "Plane-wave PAW DFT in our DFT code, with a cutoff of 510 eV (around which the plane waves fade out), the single k-point (0.25, 0.25), Gaussian smearing of 0.02 eV and a dipole correction. Each gas is one molecule in a box, at the same cutoff. Structures were converged on r²SCAN+rVV10's own forces, to 0.03 eV/Å unless a doubt says otherwise, by our optimiser, in which a learned potential only chooses the next point. Each energy is then a single point with a search for lower electronic states, magnetic ones included. The values in HSE06-D3(BJ), rev-vdW-DF2 and RPBE are such single points on r²SCAN+rVV10's structures, and not those methods' own minima or saddles. RPBE has no dispersion term, so can put a state that dispersion binds, as it does a large adsorbed molecule, far too high.", "search": "Paths were searched with the potential PET-MAD (PET-MAD-S 1.6, learned from r²SCAN without spin), with D3(BJ) added. From 3 choices of reacting atoms it relaxed 189 poses with the bonds half made, tried to climb from 3 of them to saddles, and drove the bonds from 20 other starts, and found 23 paths, repeats included. One of the lowest paths was then tried in DFT. Each saddle has a negative curvature in DFT, and was followed down on both sides. A lower path, or another reaction altogether, may exist.", "clusters": "A value “on a cluster” is the slab's in HSE06-D3(BJ), plus the named method's less HSE06-D3(BJ)'s on H13ClGe9, which is cut from each structure around the reacting atoms, with H on its 12 cut bonds. A gas is its own cluster. Those runs are our DFT code's, all-electron and scalar-relativistic, with the functionals in x2c-TZVPPall with added diffuse functions, and with no counterpoise correction. Whatever the cluster leaves out, such as most of a molecule's binding by dispersion, stays the hybrid's. As a test of the cut, the change from r²SCAN+rVV10 to HSE06-D3(BJ) in the barrier differs by 0.00 eV between cluster and slab, or 0% of that value.", "zero_point_terms": "They are harmonic, from the vibrations of 8 atoms at and around the reacting bonds, with all the others held. Each is for r²SCAN+rVV10's own states, and needn't suit a method whose value is between others.", "warnings": "The optimiser's points go through the program's interface for dynamics, which can warn of a trajectory's energy whenever the search jumps to an unrelated structure. A real change of electronic state at a given structure shows against its single point, and is then listed as a doubt."}, "known_errors": ["This sort of step missed our check against measurements. Against 6 measured barriers to the desorption of H₂ from Si, Ge and diamond, and of HCl and HBr from Ge, with zero-point terms added and the lowest of our mechanisms for each, r²SCAN+rVV10 was off by 0.33 eV on average (15% of their mean size), and too high in 4. On the same structures the error was 0.34 eV (15%) in HSE06-D3(BJ), 0.43 eV (19%) in rev-vdW-DF2, 0.49 eV (21%) in RPBE. Of 8 differences over 0.3 eV between those cases, r²SCAN+rVV10 had the right sign in 8, and was off by 0.63 eV (39%) on average. Most of the references rest on desorption peaks with an assumed prefactor, and are uncertain by about 15%. The largest misses, on diamond, are each for one mechanism. ", "In 94 random steps of this kind, a second search with two to four times the tries found a path more than 0.1 eV lower, or one with no barrier, in 6, where barriers averaged 1.0 eV. Six slower ones hadn't ended, and neither search can find a mechanism that wasn't among its routes.", "On our structures, mostly of non-metals, VASP's single points repeated 133 of r²SCAN+rVV10's barriers to 0.008 eV on average (1% of their mean size), and 159 reaction energies to 0.012 eV (1%). A finer k-mesh moved such values by under 0.01 eV on average (under 1%), and by 0.17 eV at most.", "Energies are electronic ones, extrapolated to no smearing, with no zero-point, thermal or entropy terms and no spin–orbit coupling. They hold for this slab and coverage, and the slab's size wasn't varied for this case."], "reacting_bonds": {"site_and_mechanism": "the two groups join and leave", "bonds_to_form": ["Cl160–H159"], "bonds_to_break": ["Ge12–H159"], "pairs_that_the_search_drew_together": ["Ge12–Cl160"], "bonds_free_to_break_or_stay": ["Ge11–Cl160"]}, "outcome": "One saddle was found on the path. The path's largest rise is from the surface before the step to the products apart.", "values": [{"quantity": "barrier", "definition": "The energy of the saddle less that of the surface before the step.", "eV": {"r²SCAN+rVV10": 1.79, "HSE06-D3(BJ)": 1.79, "rev-vdW-DF2": 1.48, "RPBE": 1.5, "ωB97M-V on a cluster": 1.98}, "agreement": "The slab's 3 methods with dispersion span 0.31 eV, or 17% of r²SCAN+rVV10's value.", "zero_point_term_to_add_eV": {"r²SCAN+rVV10": -0.07}}, {"quantity": "reverse barrier", "definition": "The energy of the saddle less that of the path's end.", "eV": {"r²SCAN+rVV10": 0.02, "HSE06-D3(BJ)": 0.06, "rev-vdW-DF2": 0.05, "RPBE": 0.1, "ωB97M-V on a cluster": 0.16}, "agreement": "The slab's 3 methods with dispersion span 0.04 eV.", "zero_point_term_to_add_eV": {"r²SCAN+rVV10": -0.04}}, {"quantity": "largest rise", "definition": "Each method's own largest rise from one state to a later one, between the reactants and the products, among the states that it calculated. In r²SCAN+rVV10 it's from the surface before the step to the products apart.", "eV": {"r²SCAN+rVV10": 2.09, "HSE06-D3(BJ)": 2.07, "rev-vdW-DF2": 1.67, "RPBE": 1.5, "ωB97M-V on a cluster": 2.13}, "agreement": "The slab's 3 methods with dispersion span 0.42 eV, or 20% of r²SCAN+rVV10's value.", "zero_point_term_to_add_eV": {"r²SCAN+rVV10": -0.06}}, {"quantity": "reaction energy", "definition": "The energy of the products apart less that of the surface before the step. It's negative where the step releases energy. The surface after is the lowest of 3 relaxed forms.", "eV": {"r²SCAN+rVV10": 2.09, "HSE06-D3(BJ)": 2.07, "rev-vdW-DF2": 1.67, "RPBE": 1.37, "ωB97M-V on a cluster": 2.13}, "agreement": "The slab's 3 methods with dispersion agree on the sign, and span 0.42 eV, or 20% of r²SCAN+rVV10's value. RPBE, without dispersion, has the same sign as r²SCAN+rVV10.", "zero_point_term_to_add_eV": {"r²SCAN+rVV10": -0.06}}, {"quantity": "reaction energy before anything leaves", "definition": "The energy of the path's end less that of the surface before the step.", "eV": {"r²SCAN+rVV10": 1.78, "HSE06-D3(BJ)": 1.73, "rev-vdW-DF2": 1.42, "RPBE": 1.41, "ωB97M-V on a cluster": 1.81}, "agreement": "The slab's 3 methods with dispersion agree on the sign, and span 0.36 eV, or 20% of r²SCAN+rVV10's value. RPBE, without dispersion, has the same sign as r²SCAN+rVV10.", "zero_point_term_to_add_eV": {"r²SCAN+rVV10": -0.03}}, {"quantity": "desorption energy of what leaves", "definition": "The energy of the products apart less that of the path's end. It includes the surface's relaxation afterwards, and no barrier to it was searched for.", "eV": {"r²SCAN+rVV10": 0.31, "HSE06-D3(BJ)": 0.34, "rev-vdW-DF2": 0.25, "RPBE": -0.03, "ωB97M-V on a cluster": 0.32}, "agreement": "The slab's 3 methods with dispersion agree on the sign, and span 0.09 eV, or 29% of r²SCAN+rVV10's value.", "zero_point_term_to_add_eV": {"r²SCAN+rVV10": -0.03}}], "rate_constants": {"about": "log₁₀ of rates in s⁻¹ over one saddle at one site, by harmonic transition-state theory. Each takes its method's energies, and r²SCAN+rVV10's quantum vibrations of the atoms that the zero-point terms cover, with those under 50 cm⁻¹ raised to that. The spread is that of the methods with dispersion. It isn't the whole error, since tunnelling, other paths, anharmonic motion and the other atoms' entropy are left out. None is given where a barrier is too low for the theory, or from a molecule that the method binds by under 3kT. They haven't been checked against measurements, and aren't rates of growth or etching.", "tables": [{"of": "From the surface before the step over the saddle. The products lie above this saddle, so the whole step can be far slower.", "rates": [{"celsius": 300, "log10_per_second": {"r²SCAN+rVV10": -2.2, "HSE06-D3(BJ)": -2.2, "rev-vdW-DF2": 0.6, "RPBE": 0.4, "ωB97M-V on a cluster": -3.8}, "spread_in_decades": 4.4}, {"celsius": 400, "log10_per_second": {"r²SCAN+rVV10": 0.1, "HSE06-D3(BJ)": 0.1, "rev-vdW-DF2": 2.4, "RPBE": 2.3, "ωB97M-V on a cluster": -1.3}, "spread_in_decades": 3.7}, {"celsius": 500, "log10_per_second": {"r²SCAN+rVV10": 1.8, "HSE06-D3(BJ)": 1.8, "rev-vdW-DF2": 3.8, "RPBE": 3.7, "ωB97M-V on a cluster": 0.6}, "spread_in_decades": 3.2}]}, {"of": "Backwards from the path's end over the saddle. The molecule can desorb instead, so this doesn't rank gases by how readily they react.", "rates": [{"celsius": 300, "log10_per_second": {"r²SCAN+rVV10": null, "HSE06-D3(BJ)": null, "rev-vdW-DF2": null, "RPBE": null, "ωB97M-V on a cluster": 10.7}}, {"celsius": 400, "log10_per_second": {"r²SCAN+rVV10": null, "HSE06-D3(BJ)": null, "rev-vdW-DF2": null, "RPBE": null, "ωB97M-V on a cluster": 10.9}}, {"celsius": 500, "log10_per_second": {"r²SCAN+rVV10": null, "HSE06-D3(BJ)": null, "rev-vdW-DF2": null, "RPBE": null, "ωB97M-V on a cluster": 11.0}}]}]}, "states": {"about": "All of these are r²SCAN+rVV10's, unless a key names another method. An atom's number is its place in the cell, and a bonded neighbour is any atom within about 1.3 times the sum of the covalent radii, which at a saddle can be a mere contact. Energies count from the surface before the step, with any arriving gas far away. An imaginary wavenumber is from DFT's curvature along a direction that the optimiser's model gave, so its size is a lower limit. Stiff vibrations are the harmonic ones above 1300 cm⁻¹, of the atoms around the reacting bonds alone. Bader's charges are left out where their basins were doubtful, and on a slab with covalent bonds between like atoms, where their signs can mislead. Löwdin's are on another scale, and are too positive by the electrons that their orbitals miss, as their mean shows. A slab's gap and edges are those of the whole thin slab at its k-points, surface states and underside included, so they aren't the material's own. Those points omit Γ, so they can overstate even the slab's gap, and serve only to compare states. Where a molecule has no bound empty level, its LUMO is a state of its box. The dipole is the whole cell's, and is positive where its positive end is on top.", "in_order": [{"state": "the surface before the step", "is": "a minimum", "energy_eV": 0.0, "lengths_Å": {"Cl160–H159": 3.89, "Ge12–H159": 1.53, "Ge12–Cl160": 3.86, "Ge11–Cl160": 2.19}, "stiff_vibrations_per_cm": [2070], "bonded_neighbours_Å": {"Ge11": "Cl160 2.19, Ge23 2.42, Ge27 2.42, Ge12 2.49", "Ge12": "H159 1.53, Ge28 2.41, Ge24 2.41, Ge11 2.49", "H159": "Ge12 1.53", "Cl160": "Ge11 2.19"}, "loewdin_charges_e": {"Ge11": 0.31, "Ge12": 0.09, "H159": -0.01, "Cl160": -0.27, "mean of all atoms": 0.03}, "gap_eV": {"r²SCAN+rVV10": 1.77, "HSE06-D3(BJ)": 2.16}, "band_edges_from_the_vacuum_eV": {"r²SCAN+rVV10": {"highest_filled": -5.1, "lowest_empty": -3.33}, "HSE06-D3(BJ)": {"highest_filled": -5.28, "lowest_empty": -3.12}}, "dipole_e_Å": 0.03}, {"state": "the path's start", "is": "a minimum", "energy_eV": 0.0, "lengths_Å": {"Cl160–H159": 3.89, "Ge12–H159": 1.53, "Ge12–Cl160": 3.86, "Ge11–Cl160": 2.19}}, {"state": "the saddle", "is": "a saddle", "energy_eV": 1.79, "lengths_Å": {"Cl160–H159": 1.41, "Ge12–H159": 2.1, "Ge12–Cl160": 3.35, "Ge11–Cl160": 2.65}, "angles_deg": {"Ge12–H159–Cl160": 144, "Ge11–Cl160–H159": 70}, "imaginary_wavenumber_per_cm": 126, "stiff_vibrations_per_cm": [1361], "bonded_neighbours_Å": {"Ge11": "Ge27 2.40, Ge23 2.40, Ge12 2.52, Cl160 2.65", "Ge12": "Ge28 2.46, Ge24 2.46, Ge11 2.52", "H159": "Cl160 1.41", "Cl160": "H159 1.41, Ge11 2.65"}, "loewdin_charges_e": {"Ge11": 0.25, "Ge12": -0.15, "H159": 0.2, "Cl160": -0.13, "mean of all atoms": 0.03}, "gap_eV": {"r²SCAN+rVV10": 1.59, "HSE06-D3(BJ)": 1.99}, "dipole_e_Å": 0.17}, {"state": "the path's end", "is": "a minimum", "energy_eV": 1.78, "lengths_Å": {"Cl160–H159": 1.31, "Ge12–H159": 2.57, "Ge12–Cl160": 3.67, "Ge11–Cl160": 2.88}, "stiff_vibrations_per_cm": [2471], "bonded_neighbours_Å": {"Ge11": "Ge27 2.40, Ge23 2.40, Ge12 2.52", "Ge12": "Ge28 2.48, Ge24 2.48, Ge11 2.52", "H159": "Cl160 1.31", "Cl160": "H159 1.31"}, "loewdin_charges_e": {"Ge11": 0.23, "Ge12": -0.17, "H159": 0.25, "Cl160": -0.11, "mean of all atoms": 0.03}, "gap_eV": {"r²SCAN+rVV10": 1.37, "HSE06-D3(BJ)": 1.77}, "dipole_e_Å": 0.24}, {"state": "the surface after the step", "is": "a minimum", "bonded_neighbours_Å": {"Ge11": "Ge27 2.50, Ge23 2.50, Ge12 2.50", "Ge12": "Ge24 2.41, Ge28 2.41, Ge11 2.50"}, "loewdin_charges_e": {"Ge11": -0.1, "Ge12": 0.22, "mean of all atoms": 0.03}, "gap_eV": {"r²SCAN+rVV10": 1.03, "HSE06-D3(BJ)": 1.43}, "band_edges_from_the_vacuum_eV": {"r²SCAN+rVV10": {"highest_filled": -4.93, "lowest_empty": -3.9}, "HSE06-D3(BJ)": {"highest_filled": -5.1, "lowest_empty": -3.67}}, "dipole_e_Å": 0.19}, {"state": "the leaving gas", "is": "a molecule of HCl", "lengths_Å": {"Cl160–H159": 1.28}, "stiff_vibrations_per_cm": [2971], "bonded_neighbours_Å": {"H159": "Cl160 1.28", "Cl160": "H159 1.28"}, "loewdin_charges_e": {"H159": 0.28, "Cl160": -0.19, "mean of all atoms": 0.05}, "homo_lumo_gap_eV": {"r²SCAN+rVV10": 7.77, "HSE06-D3(BJ)": 8.29}}]}, "structures": {"about": "Positions in Å of the reacting groups and the atoms that hold them, with the vacuum along +z. The slab is periodic in its plane, so two bonded atoms may be printed a cell apart. The minima and saddles are r²SCAN+rVV10's.", "the path's start": "Ge11 8.48 7.76 15.48; Ge12 10.97 7.76 15.55; Ge23 7.84 5.79 14.23; Ge24 11.55 5.81 14.25; Ge27 7.84 9.73 14.23; Ge28 11.55 9.71 14.25; H159 11.49 7.76 17.00; Cl160 7.64 7.76 17.50", "the saddle": "Ge11 8.71 7.76 15.23; Ge12 11.15 7.76 15.85; Ge23 7.82 5.76 14.24; Ge24 11.56 5.90 14.29; Ge27 7.82 9.76 14.24; Ge28 11.56 9.62 14.29; H159 9.84 7.76 17.49; Cl160 8.48 7.75 17.86", "the path's end": "Ge11 8.77 7.76 15.21; Ge12 11.19 7.76 15.93; Ge23 7.83 5.77 14.23; Ge24 11.55 5.92 14.30; Ge27 7.83 9.75 14.24; Ge28 11.55 9.60 14.30; H159 9.48 7.75 17.86; Cl160 8.18 7.75 18.03"}, "run_times": ["relaxations with the learned potential PET-MAD and D3(BJ) (160 atoms): 19 s on 8 vCPUs (AMD EPYC).", "search for the step's paths with the learned potential PET-MAD and D3(BJ) (160 atoms): 1,975 s on 16 vCPUs (AMD EPYC).", "r²SCAN+rVV10 relaxation in our DFT code, with the learned potential PET-MAD choosing the steps, 4 runs (158 to 160 atoms): 124 to 1,392 s each on 16 vCPUs (AMD EPYC, Intel Xeon, Intel Xeon 6975P-C).", "r²SCAN+rVV10 single point in our DFT code, with a search for lower electronic states, 8 runs (158 to 160 atoms): 295 to 1,926 s each on 16 vCPUs (AMD EPYC, Intel Xeon).", "r²SCAN+rVV10 search for saddles and their ends in our DFT code, with the learned potential PET-MAD choosing the steps (160 atoms): 4,432 s on 16 vCPUs (Intel Xeon).", "r²SCAN+rVV10 relaxation of a molecule in our DFT code, with the learned potential PET-MAD choosing the steps (2 atoms): 32 s on 8 vCPUs (Intel Xeon).", "r²SCAN+rVV10 single point of a molecule in our DFT code, with a search for lower electronic states (2 atoms): 21 s on 8 vCPUs (Intel Xeon).", "rev-vdW-DF2 single point of a molecule in our DFT code, with a search for lower electronic states (2 atoms): 16 s on 8 vCPUs (Intel Xeon).", "RPBE single point of a molecule in our DFT code, with a search for lower electronic states (2 atoms): 7 s on 8 vCPUs (Intel Xeon).", "HSE06-D3(BJ) single point of a molecule in our DFT code, with a search for lower electronic states (2 atoms): 14 s on 8 vCPUs (Intel Xeon).", "rev-vdW-DF2 single point in our DFT code, with a search for lower electronic states (160 atoms): 196 s on 16 vCPUs (Intel Xeon 6975P-C).", "RPBE single point in our DFT code, with a search for lower electronic states (160 atoms): 188 s on 16 vCPUs (Intel Xeon 6975P-C).", "a run of our DFT code that needed more memory, 2 runs (158 to 160 atoms): 491 to 966 s each on 16 vCPUs (AMD EPYC, AMD EPYC 9755).", "HSE06-D3(BJ) single point in our DFT code, with a search for lower electronic states (160 atoms): 2,139 s on 32 vCPUs (AMD EPYC 9755).", "rev-vdW-DF2 single points on 3 structures in our DFT code, with a search for lower electronic states (160 atoms): 612 s on 16 vCPUs (Intel Xeon).", "RPBE single points on 3 structures in our DFT code, with a search for lower electronic states (160 atoms): 435 s on 16 vCPUs (AMD EPYC).", "HSE06-D3(BJ) single points on 3 structures in our DFT code, with a search for lower electronic states (160 atoms): 6,984 s on 32 vCPUs (Intel Xeon).", "r²SCAN+rVV10 force constants by finite differences in our DFT code, 4 runs (158 to 160 atoms): 1,143 to 2,849 s each on 16 vCPUs (AMD EPYC, AMD EPYC 9755, Intel Xeon).", "r²SCAN+rVV10 force constants by finite differences in our DFT code (2 atoms): 35 s on 8 vCPUs (Intel Xeon).", "single points of a molecule or a capped cluster in HSE06-D3(BJ), ωB97M-V, r²SCAN+rVV10, in a triple-zeta basis, in our DFT code, 3 runs (23 atoms): 25 to 55 s each on 16 vCPUs (AMD EPYC, Intel Xeon).", "single points of a molecule or a capped cluster in HSE06-D3(BJ), ωB97M-V, r²SCAN+rVV10, in a triple-zeta basis, in our DFT code, 2 runs (2 to 21 atoms): 7 to 146 s each on 8 vCPUs (AMD EPYC 9755, Intel Xeon)."]}